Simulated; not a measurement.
{"formula": "BiPa3S8", "space_group": "R-3m", "property": "band gap", "method": {"name": "HSE06, without phonons or spin–orbit coupling", "program": "dft", "known_error": "We have no test on such magnets, and in our tests on four magnetic dioxides of actinides HSE06 missed the measured gap by 0.3 eV on average."}, "notes": ["The least direct gap is taken within one spin.", "Spin–orbit coupling, which is left out, may narrow or close this gap.", "In our tests on 266 insulators with bismuth, it took 0.45 eV off the gap in the median, and up to 1.7.", "HSE06 with spin–orbit coupling isn't set up here for magnets.", "Coordinates of k are in the reciprocal axes of the conventional cell.", "The remaining notes are on the crystal's structure and ground state.", "Few compounds of Pa have been made, so a missing competing phase is likelier than usual.", "A partly filled 5f shell has several states in r²SCAN, and a calculation can end in one that is up to 0.1 eV per atom above the lowest, with another gap and another ranking of the magnetic orders.", "r²SCAN puts the filled 5f levels of protactinium too high and the empty ones too low, which can close a gap, and then makes its magnetic order unreliable.", "r²SCAN+rVV10 can give a metal moments that are too large, or that the real one lacks, and can choose the wrong order."], "caution": "Some of these results are doubtful; see the notes after them.", "values": {"band_gap_eV": 0.73, "gap_type": "indirect", "valence_top_at": "zone-boundary point k = (0, 0.5, 1)", "conduction_bottom_at": "zone-boundary point k = (0.5, 0, 0.5)", "least_direct_gap_eV": 0.79, "least_direct_gap_at": "zone-boundary point k = (0, 0.5, 1)", "band_gap_with_spin_orbit_eV": null, "sizes_of_the_largest_moments_within_atomic_spheres_μB": {"Pa": 0.91}}, "structure": {"cell": {"a": 8.084, "c": 19.497}, "sites": [["Bi", "3a", 0, 0, 0], ["Pa", "9d", 0.5, 0, 0.5], ["S", "6c", 0, 0, 0.2391], ["S", "18h", 0.1557, 0.8443, 0.091]], "relaxed_in": "r²SCAN+rVV10", "starting_structure": "a calculated one from the Alexandria database"}, "ground_state": {"method": "r²SCAN+rVV10", "program": "dft", "energy_above_hull_meV_per_atom": 129, "band_gap_eV": 0.0, "band_gap_with_spin_orbit_eV": 0.0, "magnetic_order": "ferrimagnetic", "kind_of_order_is_decided_in_this_method": false}, "notes_on_the_results": {"notes": ["Both edges belong to the majority spin.", "The moments change markedly in HSE06: one on Pa is 0.91 μB and has turned over, against 0.79 μB in r²SCAN+rVV10.", "HSE06's run for the gap ends with other moments than the ground state's: the net moment per formula unit goes from 0.24 to 2.00 μB.", "The structure was relaxed as a metal's, since r²SCAN+rVV10 leaves it no gap.", "The remaining notes are on the crystal's structure and ground state.", "The ground state's moments on protactinium are the spins alone, without the orbital moments that spin–orbit coupling brings. The real moments on protactinium, and their order, may be quite different, or they may vanish.", "The magnetic order is undecided, since the lowest states are too close to rank with confidence.", "The pattern of the opposed spins is in doubt, since the order that was lowest in rougher runs seems to lack a change of structure by which the ground state gained.", "A distortion to a lower symmetry strains the crystal by up to 1.3% and shifts atoms by up to 0.06 Å, which is averaged out in the structure that is given."]}, "run_times": {"this_property": ["HSE06 single point with band energies, 3 runs (12 atoms, 48 k-points, spin-polarised): from 17 min to 55 min (both of those: bands at 6 k-points) on 32 vCPUs (Intel Xeon), summing to 1.7 h.", "PBEsol+U single point, with its SCF unconverged (12 atoms, 8 k-points, spin-polarised): 4.1 min on 4 vCPUs (Intel Xeon).", "PBEsol+U single point, 2 runs (12 atoms, 8 k-points, spin-polarised): 23 s to 6.7 min each on 4 vCPUs (Intel Xeon).", "PBEsol+U search for the lowest filling of the orbitals (12 atoms, 8 k-points, spin-polarised, light settings): 4.0 min on 4 vCPUs (Intel Xeon).", "Together these used 56 vCPU-hours."]}}